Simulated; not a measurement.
{"formula": "TcCl3", "space_group": "C2/m", "property": "lattice thermal conductivity", "of": {"temperature_K": 600}, "method": {"name": "the phonons' Boltzmann equation with three-phonon, four-phonon and isotope scattering but none by spins, and wave-like tunnelling between branches, on forces from r²SCAN+rVV10", "program": "The DFT code, phono3py 4.13 and FourPhonon 1.3, with our own scripts for the force constants", "known_error": "In our test of r²SCAN+rVV10 near 300 K on 14 crystals of layers or chains, and none of molecules, it was typically a factor of 1.4 from the measured value, and mostly too high. None of those was a metal or a magnet, or held hydrogen."}, "notes": ["The conductivity is a mean over directions, for the perfect lattice as it is at 0 K, whether or not that survives to this temperature.", "The force constants were fitted to the forces in 86 randomly displaced supercells, without the long-range forces of Born charges, for which the crystal's gap in r²SCAN+rVV10 is too narrow.", "Across weak bonds the value is the least sure: in three layered crystals, other random supercells moved it by 11 to 24%, and the ratio of the best direction to the worst by up to 37%.", "The forces are those of the antiferromagnetic state that was calculated, at 0 K. Heat that the spins carry is left out, and so is their scattering of phonons. That scattering would lower the lattice's part, above all where the spins are disordered. In our test at 300 K, MnF₂, MnO and MnTe, and NiO and Fe₂O₃ with a U, came out at 0.7 to 1.4 times their measured conductivities, but Cr₂O₃ at 3.4 times.", "The strongest bonds set the cubic forces' share, which says little of a loosely held atom.", "The carriers' medians are weighted by the heat that each mode carries, and that of the free path needn't be the product of the other two. These medians follow whichever modes still carry the heat, so more scattering can raise them.", "The carriers' speed along a direction is only its part that way, and the figures that name no direction are of the mean.", "Branches are counted from the lowest at each wavevector.", "The phonons' mesh has 1,386 wavevectors, and a listed mode's share of the heat is that of all its equivalent wavevectors together. The modes nearest Γ also stand for the longer waves that the mesh misses, so their shares, and those of the lowest frequencies, depend on the mesh.", "Tunnelling between branches is in the conductivity, and is left out of the shares of the heat and of the medians.", "An element's sites are numbered in the order in which the structure lists them.", "The heat capacity and the diffusivity too are the vibrations' alone.", "Tc is taken as one isotope, and the defects that radioactive decay leaves in a real crystal, which lower its conductivity, are left out.", "Wavevectors q are in the reciprocal axes of the conventional cell.", "The remaining notes are on the crystal's structure and ground state.", "A real form can lie above another if it is made at high pressure or temperature. DFT can also misrank two forms, as r²SCAN puts rutile above anatase, and hcp Co above bcc.", "Without a U, the gap in r²SCAN+rVV10 of a compound with moments on an open d shell can be several times too narrow.", "r²SCAN+rVV10 can choose the wrong magnetic order, or give one to a crystal that really has none."], "caution": "The crystal's structure or ground state is in some doubt; see the notes after the results.", "structure": {"cell": {"a": 6.027, "b": 9.573, "c": 6.208, "beta": 107.9}, "sites": [["Tc", "4g", 0, 0.1408, 0], ["Cl", "4i", 0.249, 0, 0.2695], ["Cl", "8j", 0.2349, 0.3306, 0.2201]], "relaxed_in": "r²SCAN+rVV10", "starting_structure": "a measured one from the Crystallography Open Database"}, "values": {"conductivity_W_per_m_K": 3.6, "conductivity_by_axis_W_per_m_K": {"a": 4.7, "b": 5.5, "c": 1.0}, "principal_conductivities_W_per_m_K": [0.62, 4.7, 5.5], "isotopically_pure_conductivity_W_per_m_K": 3.6, "conductivity_in_100_nm_grains_W_per_m_K": 2.7, "conductivity_by_axis_within_one_100_nm_grain_W_per_m_K": {"a": 3.5, "b": 4.1, "c": 0.76}, "frequency_below_which_heat_is_carried_in_100_nm_grains_cm-1": {"50%": 60, "90%": 135}, "percent_of_heat_by_the_lowest_three_branches_in_100_nm_grains": 82, "lattice_thermal_diffusivity_mm2_per_s": 1.9, "isochoric_heat_capacity_MJ_per_m3_K": 1.89, "heat_carriers": {"median_free_path_nm": 23, "median_speed_km_per_s": 2.7, "median_lifetime_ps": 7.2, "percent_of_heat_capacity_that_carries_half_the_heat": 1.6}, "heat_carriers_along_the_best_direction": {"median_speed_km_per_s": 2.5, "median_lifetime_ps": 6.6, "percent_of_heat_capacity_that_carries_half_the_heat": 0.83}, "heat_carriers_along_the_worst_direction": {"median_speed_km_per_s": 1.4, "median_lifetime_ps": 14, "percent_of_heat_capacity_that_carries_half_the_heat": 0.18}, "frequency_below_which_heat_is_carried_cm-1": {"50%": 52, "90%": 116}, "percent_of_heat_by_frequency_cm-1": {"0 to 20": 8, "20 to 40": 30, "40 to 60": 21, "60 to 80": 15, "80 to 100": 11, "100 to 120": 6, "120 to 140": 3, "140 to 160": 2, "over 160": 4}, "percent_of_heat_by_branch": {"1": 19, "2": 28, "3": 40, "4": 4, "5": 1, "6": 3, "7 to 24": 6}, "modes_that_carry_the_most_heat": [{"branch": 3, "at": "q = (0, 1/7, 1/9)", "equivalent_wavevectors": 4, "frequency_cm-1": 31, "speed_km_per_s": 5.4, "lifetime_ps": 23, "percent_of_heat": 2.4}, {"branch": 3, "at": "q = (1/11, 0, 0)", "equivalent_wavevectors": 2, "frequency_cm-1": 24, "speed_km_per_s": 4.6, "lifetime_ps": 50, "percent_of_heat": 2.0}, {"branch": 3, "at": "q = (1/11, 0, −1/9)", "equivalent_wavevectors": 2, "frequency_cm-1": 24, "speed_km_per_s": 4.3, "lifetime_ps": 46, "percent_of_heat": 1.8}, {"branch": 3, "at": "q = (0, 1/7, 0)", "equivalent_wavevectors": 2, "frequency_cm-1": 29, "speed_km_per_s": 5.8, "lifetime_ps": 28, "percent_of_heat": 1.7}, {"branch": 3, "at": "q = (1/11, 1/7, −1/9)", "equivalent_wavevectors": 4, "frequency_cm-1": 37, "speed_km_per_s": 5.1, "lifetime_ps": 18, "percent_of_heat": 1.6}, {"branch": 3, "at": "q = (1/11, 1/7, 0)", "equivalent_wavevectors": 4, "frequency_cm-1": 37, "speed_km_per_s": 5.2, "lifetime_ps": 18, "percent_of_heat": 1.6}, {"branch": 2, "at": "q = (1/11, 0, 0)", "equivalent_wavevectors": 2, "frequency_cm-1": 16, "speed_km_per_s": 3.0, "lifetime_ps": 76, "percent_of_heat": 1.3}, {"branch": 2, "at": "q = (0, 1/7, 0)", "equivalent_wavevectors": 2, "frequency_cm-1": 15, "speed_km_per_s": 2.9, "lifetime_ps": 79, "percent_of_heat": 1.2}], "heat_capacity_weighted_anharmonic_linewidth_percent_of_frequency": 2.3, "cubic_forces_at_classical_thermal_displacements_percent_of_harmonic": 23, "four_phonon_percent_of_heat_carrying_phonons_scattering": 10, "tunnelling_percent_of_conductivity": 4}, "ground_state": {"method": "r²SCAN+rVV10", "program": "dft", "energy_above_hull_meV_per_atom": 18, "magnetic_order": "antiferromagnetic", "kind_of_order_is_decided_in_this_method": false}, "notes_on_the_results": {"notes": ["The direction of the lowest principal value lies along the normal to a and b.", "The conductivity would be 12% higher without four-phonon scattering, and 7% lower in the relaxation-time approximation.", "Our own correction for the longest sound waves, which phono3py's mesh samples poorly, gives 8% of the conductivity.", "The grains' walls are taken to scatter every phonon. The conductivity in grains includes 0.13 W/(m K) of tunnelling, which was calculated again with the walls' scattering added to the modes' widths. The values by axis within one grain include tunnelling.", "Tunnelling isn't calculated again for the mean values without four-phonon scattering and with one isotope of each element, but is held at 0.13 W/(m K).", "By the fitted force constants, the lowest optical mode at Γ is 108 cm⁻¹, with 92% of its kinetic energy on Cl (83% on Cl2); and the lowest mode of the waves that double the cell, at q = (0, 0, 1/2), is 20 cm⁻¹, moving the atoms mostly along a, with 52% of its kinetic energy on Cl (35% on Cl2 and 17% on Cl1) and 48% on Tc. Under 40 cm⁻¹ the fit can be off by tens of cm⁻¹, and can hide a weak instability. A mode can be low because its atoms are heavy, so these shares needn't show which atom is held most loosely.", "A separate calculation of its harmonic spectrum, by frozen waves, found no imaginary mode at its own wavevectors.", "The remaining notes are on the crystal's structure and ground state.", "The crystal lies 18 meV per atom above another structure of this formula, a measured one (COD 4103494) in space group R-3m.", "The magnetic order is undecided, since the lowest states are too close to rank with confidence."]}, "run_times": {"this_property": ["Drawing of randomly displaced supercells: 1 s on 4 vCPUs (Intel Xeon).", "r²SCAN+rVV10 single point, 90 runs (spin-polarised): from 49 s (48 atoms, 18 k-points) to 8.5 min (80 atoms, 20 k-points) on 16 vCPUs, summing to 3.9 h.", "phono3py and FourPhonon, phonon Boltzmann transport with three-phonon scattering and randomly sampled four-phonon processes, after a fit of force constants to given forces (8 atoms, 1,386 three-phonon q-points): 7.1 min on 16 vCPUs (AMD EPYC).", "Together these used 65 vCPU-hours."]}}